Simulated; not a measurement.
{"title": "First ligand exchange, on hydroxylated α-Al₂O₃(0001), with 15.3 bridging OH per nm²: SiH₃(NSi₂H₆) binds at O–H and loses NSi₂H₆ as disilazane", "sort": "first ligand exchange", "process": "Steps of this sort occur in a precursor's half-cycle of atomic layer deposition. These molecules and this surface are one of many combinations that were calculated for comparison, and need not be a working process.", "equation": "O–H* + SiH₃(NSi₂H₆) → O–SiH₃* + disilazane", "notation": "A star marks what is bound to the surface. NSi₂H₆ is disilylamido.", "surface": "hydroxylated α-Al₂O₃(0001), with 15.3 bridging OH per nm²", "molecules": ["SiH₃(NSi₂H₆), trisilylamine (TSA)", "disilazane"], "series": [{"series": "on several surfaces: SiH₃(NSi₂H₆) binds at X–H and loses NSi₂H₆ as disilazane", "what_changes": "the surface", "here": "hydroxylated α-Al₂O₃(0001), with 15.3 bridging OH per nm²"}, {"series": "on hydroxylated α-Al₂O₃(0001), with 15.3 bridging OH per nm²: SiH₃L binds at O–H and loses L as HL", "what_changes": "the ligand L", "here": "NSi₂H₆"}], "method": {"slab": "The slab was cut from the bulk crystal, with 4 Al–O₃–Al layers, of which the lowest is held. Each outer Al was replaced by three H. Its back is bare and relaxed. The cell has r²SCAN+rVV10's own lattice constants. For this record DFT relaxed all but the 35 held atoms of the slab's 154 (Al₄₉H₂₁O₈₄), in a periodic cell of 12.58 by 12.58 Å at 120° (1.37 nm²) that is 25 Å high.", "dft": "Plane-wave PAW DFT in our DFT code, with a cutoff of 540 eV (around which the plane waves fade out), the Γ point alone, Gaussian smearing of 0.01 eV and a dipole correction. Each gas is one molecule in a box, at the same cutoff. Structures were converged on r²SCAN+rVV10's own forces, to 0.03 eV/Å unless a doubt says otherwise, by our optimiser, in which a learned potential only chooses the next point. Each energy is then a single point with a search for lower electronic states, magnetic ones included. The values in HSE06-D3(BJ), rev-vdW-DF2, RPBE and ωB97M-V are such single points on r²SCAN+rVV10's structures, and not those methods' own minima or saddles. RPBE has no dispersion term, so can put a state that dispersion binds, as it does a large adsorbed molecule, far too high.", "search": "Paths were searched with the potential PET-MAD (PET-MAD-S 1.6, learned from r²SCAN without spin), with D3(BJ) added. From 9 choices of reacting atoms it relaxed 205 poses with the bonds half made, tried to climb from 32 of them to saddles, and drove the bonds from 20 other starts, and found 26 paths, repeats included. The choices were of these sorts: at an OH bonded to two Al, with that group's own hydrogen; at an OH bonded to two Al, with the proton of a neighbour, an OH bonded to two Al. A second learned potential made 150 further searches for saddles and relaxed 200 poses of the adsorbed gas. 4 of the lowest paths were then tried in DFT. The record gives one that runs downhill from the gas if there is one, and otherwise the lowest, preferring those without side reactions. Each saddle has a negative curvature in DFT, and was followed down on both sides. A lower path, or another reaction altogether, may exist. Any barrier between the gas and the path's start wasn't searched for in DFT.", "zero_point_terms": "They are harmonic, from the vibrations of 15 atoms at and around the reacting bonds, with all the others held. Each is for r²SCAN+rVV10's own states, and needn't suit a method whose value is between others. None is given for a value whose free molecule isn't wholly among those atoms.", "warnings": "The optimiser's points go through the program's interface for dynamics, which can warn of a trajectory's energy whenever the search jumps to an unrelated structure. A real change of electronic state at a given structure shows against its single point, and is then listed as a doubt."}, "known_errors": ["This sort of step missed our check against measurements. Against 4 measured apparent activation energies, of silanes with silica's OH and of water with Al–CH₃, with zero-point terms added, r²SCAN+rVV10 was off by 0.27 eV on average (31% of their mean size), and too low in 2. On the same structures the error was 0.26 eV (30%) in HSE06-D3(BJ), 0.28 eV (33%) in rev-vdW-DF2, 0.48 eV (56%) in RPBE. Of 5 differences over 0.3 eV between those cases, r²SCAN+rVV10 had the right sign in 3, and was off by 0.45 eV (55%) on average. One reference was measured in supercritical CO₂, and one is our slope through two measured rates. No barrier of a metal precursor, or on a nitride, was checked. As a rough test of energies, one molecule's ligand exchanges in r²SCAN+rVV10 released this share of a whole cycle's measured heat, which includes the film's condensation: 72% for Al₂O₃.", "In 97 random steps of this kind, searched with one potential, a second search with twice the tries found a path more than 0.1 eV lower, or one with no barrier, in 16, where barriers averaged 0.9 eV. Three slower ones hadn't ended, and neither search can find a mechanism that wasn't among its routes.", "On our structures, mostly of non-metals, VASP's single points repeated 133 of r²SCAN+rVV10's barriers to 0.008 eV on average (1% of their mean size), and 159 reaction energies to 0.012 eV (1%). A finer k-mesh moved such values by under 0.01 eV on average (under 1%), and by 0.17 eV at most.", "Energies are electronic ones, extrapolated to no smearing, with no zero-point, thermal or entropy terms and no spin–orbit coupling. They hold for this slab and coverage, and the slab's size wasn't varied for this case."], "reacting_bonds": {"site_and_mechanism": "at an OH bonded to two Al, with the proton of a neighbour, an OH bonded to two Al", "bonds_to_form": ["H144–N160", "Si155–O128"], "bonds_to_break": ["O124–H144"], "pairs_that_the_search_drew_together": ["H151–O124"], "bonds_free_to_break_or_stay": ["Si155–N160", "O128–H151"]}, "outcome": "Three saddles were found on the path.", "values": [{"quantity": "barrier", "definition": "The energy of saddle 2 less that of the adsorbed complex. It's the path's largest rise from a minimum to a later saddle. The path itself starts 0.14 eV above the latter, and no barrier between those two was calculated. In RPBE, another of the path's saddles or minima gives a larger value, which is the one given.", "eV": {"r²SCAN+rVV10": 0.82, "HSE06-D3(BJ)": 0.81, "rev-vdW-DF2": 0.82, "RPBE": 1.16, "ωB97M-V": 1.02}, "agreement": "The slab's 4 methods with dispersion span 0.21 eV, or 26% of r²SCAN+rVV10's value.", "zero_point_term_to_add_eV": {"r²SCAN+rVV10": -0.11}}, {"quantity": "saddle's energy from the gas", "definition": "The energy of saddle 2 less that of the reactants apart. It's negative where the saddle lies below the gas's level. In RPBE, another of the path's saddles or minima gives a larger value, which is the one given.", "eV": {"r²SCAN+rVV10": 0.24, "HSE06-D3(BJ)": 0.03, "rev-vdW-DF2": 0.27, "RPBE": 1.52, "ωB97M-V": 0.37}, "agreement": "The slab's 4 methods with dispersion agree on the sign, and span 0.34 eV, or 142% of r²SCAN+rVV10's value. RPBE, without dispersion, has the same sign as r²SCAN+rVV10."}, {"quantity": "reverse barrier", "definition": "The energy of saddle 2 less that of the path's end. It's the largest such rise on the way back from the path's end. In RPBE, another of the path's saddles or minima gives a larger value, which is the one given.", "eV": {"r²SCAN+rVV10": 1.48, "HSE06-D3(BJ)": 1.47, "rev-vdW-DF2": 1.4, "RPBE": 1.46, "ωB97M-V": 1.66}, "agreement": "The slab's 4 methods with dispersion span 0.26 eV, or 18% of r²SCAN+rVV10's value.", "zero_point_term_to_add_eV": {"r²SCAN+rVV10": -0.13}}, {"quantity": "largest rise", "definition": "Each method's own largest rise from one state to a later one, between the reactants and the products, among the states that it calculated. In r²SCAN+rVV10 it's from the path's end to the products apart.", "eV": {"r²SCAN+rVV10": 0.85, "HSE06-D3(BJ)": 0.98, "rev-vdW-DF2": 0.82, "RPBE": 1.52, "ωB97M-V": 1.02}, "agreement": "The slab's 4 methods with dispersion span 0.20 eV, or 24% of r²SCAN+rVV10's value."}, {"quantity": "adsorption energy", "definition": "The energy of the adsorbed complex less that of the reactants apart. It's negative where the gas binds, before it reacts. Only places near the reacting sites were searched.", "eV": {"r²SCAN+rVV10": -0.58, "HSE06-D3(BJ)": -0.77, "rev-vdW-DF2": -0.55, "RPBE": 0.36, "ωB97M-V": -0.65}, "agreement": "The slab's 4 methods with dispersion agree on the sign, and span 0.22 eV, or 38% of r²SCAN+rVV10's value. RPBE, without dispersion, has the opposite sign to r²SCAN+rVV10."}, {"quantity": "reaction energy", "definition": "The energy of the products apart less that of the reactants apart. It's negative where the step releases energy. The surface after was relaxed from this path's end, and may not be in its lowest form.", "eV": {"r²SCAN+rVV10": -0.39, "HSE06-D3(BJ)": -0.46, "rev-vdW-DF2": -0.33, "RPBE": 0.02, "ωB97M-V": -0.42}, "agreement": "The slab's 4 methods with dispersion agree on the sign, and span 0.13 eV, or 33% of r²SCAN+rVV10's value."}, {"quantity": "reaction energy to the lowest product found", "definition": "The same equation's energy, to the lowest product of a separate search over sites and conformers, which a learned potential proposed and DFT relaxed. No path to that product was calculated. This case's series take this value. Its route or site, before it relaxed: at an OH bonded to two Al, with that group's own hydrogen. In it O114 is bonded to Si155, Al110 and Al100; Si155 is bonded to H157, H156, H158 and O114.", "eV": {"r²SCAN+rVV10": -0.59, "HSE06-D3(BJ)": -0.66, "rev-vdW-DF2": -0.55, "RPBE": -0.21, "ωB97M-V": -0.62}, "agreement": "The slab's 4 methods with dispersion agree on the sign, and span 0.11 eV, or 19% of r²SCAN+rVV10's value. RPBE, without dispersion, has the same sign as r²SCAN+rVV10."}, {"quantity": "reaction energy before anything leaves", "definition": "The energy of the path's end less that of the reactants apart.", "eV": {"r²SCAN+rVV10": -1.24, "HSE06-D3(BJ)": -1.43, "rev-vdW-DF2": -1.13, "RPBE": 0.06, "ωB97M-V": -1.29}, "agreement": "The slab's 4 methods with dispersion agree on the sign, and span 0.30 eV, or 24% of r²SCAN+rVV10's value. RPBE, without dispersion, has the opposite sign to r²SCAN+rVV10."}, {"quantity": "desorption energy of what leaves", "definition": "The energy of the products apart less that of the path's end. It includes the surface's relaxation afterwards, and no barrier to it was searched for.", "eV": {"r²SCAN+rVV10": 0.85, "HSE06-D3(BJ)": 0.98, "rev-vdW-DF2": 0.79, "RPBE": -0.04, "ωB97M-V": 0.88}, "agreement": "The slab's 4 methods with dispersion agree on the sign, and span 0.19 eV, or 22% of r²SCAN+rVV10's value. RPBE, without dispersion, has the opposite sign to r²SCAN+rVV10."}], "rate_constants": {"about": "log₁₀ of rates in s⁻¹ over one saddle at one site, by harmonic transition-state theory. Each takes its method's energies, and r²SCAN+rVV10's quantum vibrations of the atoms that the zero-point terms cover, with those under 50 cm⁻¹ raised to that. The spread is that of the methods with dispersion. It isn't the whole error, since tunnelling, other paths, anharmonic motion and the other atoms' entropy are left out. None is given where a barrier is too low for the theory, or from a molecule that the method binds by under 3kT. They haven't been checked against measurements, and aren't rates of growth or etching.", "tables": [{"of": "From the adsorbed complex over saddle 2. The molecule can desorb instead, so this doesn't rank gases by how readily they react.", "rates": [{"celsius": 100, "log10_per_second": {"r²SCAN+rVV10": 2.4, "HSE06-D3(BJ)": 2.6, "rev-vdW-DF2": 2.4, "RPBE": null, "ωB97M-V": -0.4}, "spread_in_decades": 3.0}, {"celsius": 200, "log10_per_second": {"r²SCAN+rVV10": 4.4, "HSE06-D3(BJ)": 4.5, "rev-vdW-DF2": 4.3, "RPBE": null, "ωB97M-V": 2.2}, "spread_in_decades": 2.3}, {"celsius": 300, "log10_per_second": {"r²SCAN+rVV10": 5.6, "HSE06-D3(BJ)": 5.7, "rev-vdW-DF2": 5.6, "RPBE": null, "ωB97M-V": 3.8}, "spread_in_decades": 1.9}, {"celsius": 400, "log10_per_second": {"r²SCAN+rVV10": 6.5, "HSE06-D3(BJ)": 6.6, "rev-vdW-DF2": 6.5, "RPBE": null, "ωB97M-V": 5.0}, "spread_in_decades": 1.6}]}, {"of": "Backwards from the path's end over saddle 2. The molecule can desorb instead, so this doesn't rank gases by how readily they react.", "rates": [{"celsius": 100, "log10_per_second": {"r²SCAN+rVV10": -6.1, "HSE06-D3(BJ)": -6.0, "rev-vdW-DF2": -5.0, "RPBE": null, "ωB97M-V": -8.5}, "spread_in_decades": 3.5}, {"celsius": 200, "log10_per_second": {"r²SCAN+rVV10": -2.2, "HSE06-D3(BJ)": -2.1, "rev-vdW-DF2": -1.4, "RPBE": null, "ωB97M-V": -4.2}, "spread_in_decades": 2.8}, {"celsius": 300, "log10_per_second": {"r²SCAN+rVV10": 0.3, "HSE06-D3(BJ)": 0.3, "rev-vdW-DF2": 1.0, "RPBE": null, "ωB97M-V": -1.3}, "spread_in_decades": 2.3}, {"celsius": 400, "log10_per_second": {"r²SCAN+rVV10": 2.0, "HSE06-D3(BJ)": 2.1, "rev-vdW-DF2": 2.6, "RPBE": null, "ωB97M-V": 0.7}, "spread_in_decades": 1.9}]}]}, "states": {"about": "All of these are r²SCAN+rVV10's, unless a key names another method. An atom's number is its place in the cell, and a bonded neighbour is any atom within about 1.3 times the sum of the covalent radii, which at a saddle can be a mere contact. Energies count from the surface before the step, with any arriving gas far away. An imaginary wavenumber is from DFT's curvature along a direction that the optimiser's model gave, so its size is a lower limit. Stiff vibrations are the harmonic ones above 1300 cm⁻¹, of the atoms around the reacting bonds alone. A slab's gap and edges are those of the whole thin slab at its k-points, surface states and underside included, so they aren't the material's own. Where a molecule has no bound empty level, its LUMO is a state of its box. The dipole is the whole cell's, and is positive where its positive end is on top.", "in_order": [{"state": "the surface before the step", "is": "a minimum", "lengths_Å": {"O124–H144": 0.96, "H151–O124": 2.08, "O128–H151": 0.97}, "stiff_vibrations_per_cm": [3614, 3893], "bonded_neighbours_Å": {"O124": "H144 0.96, Al110 1.82, Al103 1.93", "O128": "H151 0.97, Al109 1.82, Al100 1.93", "H144": "O124 0.96", "H151": "O128 0.97"}, "bader_charges_e": {"O124": -1.44, "O128": -1.5, "H144": 0.57, "H151": 0.62}, "gap_eV": {"r²SCAN+rVV10": 5.0, "HSE06-D3(BJ)": 5.69}, "band_edges_from_the_vacuum_eV": {"r²SCAN+rVV10": {"highest_filled": -5.57, "lowest_empty": -0.57}, "HSE06-D3(BJ)": {"highest_filled": -6.32, "lowest_empty": -0.63}}, "dipole_e_Å": 0.84}, {"state": "the arriving gas", "is": "a molecule of Si₃NH₉", "lengths_Å": {"Si155–N160": 1.73}, "stiff_vibrations_per_cm": [2213, 2215, 2218], "bonded_neighbours_Å": {"Si155": "H158 1.48, H157 1.48, H156 1.48, N160 1.73", "N160": "Si159 1.73, Si155 1.73, Si161 1.73"}, "bader_charges_e": {"Si155": 2.91, "N160": -2.41}, "homo_lumo_gap_eV": {"r²SCAN+rVV10": 5.72, "HSE06-D3(BJ)": 6.39}}, {"state": "the adsorbed complex", "is": "a minimum off the path, the lowest that was found with the gas whole, which may lie at another site", "energy_eV": -0.58, "lengths_Å": {"Si155–N160": 1.75, "N160–H144": 2.17, "H156–H135": 2.05}, "stiff_vibrations_per_cm": [2192, 2233, 2246, 3609, 3774], "bonded_neighbours_Å": {"H135": "O114 0.96", "H144": "O124 0.96", "Si155": "H158 1.48, H156 1.48, H157 1.49, N160 1.75", "H156": "Si155 1.48", "N160": "Si155 1.75, Si159 1.75, Si161 1.75"}, "bader_charges_e": {"H135": 0.56, "H144": 0.58, "Si155": 2.9, "H156": -0.69, "N160": -2.39, "sum over the atoms from the gas": 0.03}, "gap_eV": {"r²SCAN+rVV10": 4.44, "HSE06-D3(BJ)": 5.34}, "dipole_e_Å": 0.78}, {"state": "the path's start", "is": "a minimum", "energy_eV": -0.44, "lengths_Å": {"H144–N160": 4.9, "Si155–O128": 2.78, "O124–H144": 0.96, "H151–O124": 2.06, "Si155–N160": 1.75, "O128–H151": 0.97}}, {"state": "saddle 1", "is": "a saddle", "energy_eV": -0.04, "lengths_Å": {"H144–N160": 3.5, "Si155–O128": 2.05, "O124–H144": 0.96, "H151–O124": 2.1, "Si155–N160": 1.79, "O128–H151": 0.99}, "angles_deg": {"O124–H144–N160": 122, "Si155–N160–H144": 74, "N160–Si155–O128": 143, "H151–O128–Si155": 99}, "imaginary_wavenumber_per_cm": 62, "stiff_vibrations_per_cm": [1975, 2119, 2154, 3380, 3869], "bonded_neighbours_Å": {"O124": "H144 0.96, Al110 1.82, Al103 1.94", "O128": "H151 0.99, Al109 1.89, Al100 2.11, Si155 2.05", "H144": "O124 0.96", "H151": "O128 0.99", "Si155": "H158 1.50, H157 1.50, H156 1.52, N160 1.79, O128 2.05", "N160": "Si159 1.73, Si161 1.73, Si155 1.79"}, "bader_charges_e": {"O124": -1.44, "O128": -1.51, "H144": 0.57, "H151": 0.64, "Si155": 2.96, "N160": -2.38}, "gap_eV": {"r²SCAN+rVV10": 5.19, "HSE06-D3(BJ)": 5.7}, "dipole_e_Å": 0.22}, {"state": "intermediate 1", "is": "a minimum", "energy_eV": -0.14, "lengths_Å": {"H144–N160": 2.72, "Si155–O128": 1.84, "O124–H144": 0.96, "H151–O124": 2.14, "Si155–N160": 1.77, "O128–H151": 1.0}}, {"state": "saddle 2", "is": "a saddle", "energy_eV": 0.24, "lengths_Å": {"H144–N160": 2.29, "Si155–O128": 1.76, "O124–H144": 0.97, "H151–O124": 1.22, "Si155–N160": 1.79, "O128–H151": 1.28}, "angles_deg": {"O124–H144–N160": 133, "Si155–N160–H144": 93, "N160–Si155–O128": 117, "H151–O128–Si155": 101}, "imaginary_wavenumber_per_cm": 928, "stiff_vibrations_per_cm": [1310, 1616, 1685, 1858, 2063, 3686], "bonded_neighbours_Å": {"O124": "H144 0.97, H151 1.22, Al110 1.89, Al103 2.15", "O128": "Si155 1.76, Al109 1.93, Al100 2.14", "H144": "O124 0.97", "H151": "O124 1.22", "Si155": "H157 1.51, H158 1.54, H156 1.61, O128 1.76, N160 1.79", "N160": "Si159 1.74, Si161 1.74, Si155 1.79"}, "bader_charges_e": {"O124": -1.38, "O128": -1.61, "H144": 0.6, "H151": 0.64, "Si155": 3.02, "N160": -2.38}, "gap_eV": {"r²SCAN+rVV10": 4.71, "HSE06-D3(BJ)": 5.19}, "dipole_e_Å": 0.09}, {"state": "intermediate 2", "is": "a minimum", "energy_eV": 0.01, "lengths_Å": {"H144–N160": 1.84, "Si155–O128": 1.69, "O124–H144": 1.0, "H151–O124": 1.0, "Si155–N160": 1.83, "O128–H151": 2.2}}, {"state": "saddle 3", "is": "a saddle", "energy_eV": 0.08, "lengths_Å": {"H144–N160": 1.34, "Si155–O128": 1.67, "O124–H144": 1.2, "H151–O124": 0.99, "Si155–N160": 1.91, "O128–H151": 2.2}, "angles_deg": {"O124–H144–N160": 165, "Si155–N160–H144": 98, "N160–Si155–O128": 114, "H151–O128–Si155": 92}, "imaginary_wavenumber_per_cm": 710, "stiff_vibrations_per_cm": [1373, 1611, 1685, 1828, 2050, 3370], "bonded_neighbours_Å": {"O124": "H151 0.99, H144 1.20, Al110 1.90, Al103 2.06", "O128": "Si155 1.67, Al109 1.84, Al100 2.02", "H144": "O124 1.20, N160 1.34", "H151": "O124 0.99", "Si155": "H157 1.51, H158 1.55, H156 1.61, O128 1.67, N160 1.91", "N160": "H144 1.34, Si159 1.77, Si161 1.78, Si155 1.91"}, "bader_charges_e": {"O124": -1.41, "O128": -1.69, "H144": 0.58, "H151": 0.64, "Si155": 3.02, "N160": -2.26}, "gap_eV": {"r²SCAN+rVV10": 4.7, "HSE06-D3(BJ)": 5.14}, "dipole_e_Å": 0.32}, {"state": "the path's end", "is": "a minimum", "energy_eV": -1.24, "lengths_Å": {"H144–N160": 1.03, "Si155–O128": 1.62, "O124–H144": 1.85, "H151–O124": 0.97, "Si155–N160": 4.15, "O128–H151": 2.25}, "stiff_vibrations_per_cm": [2136, 2187, 2238, 3228, 3624], "bonded_neighbours_Å": {"O124": "H151 0.97, Al110 1.83, Al103 1.93", "O128": "Si155 1.62, Al109 1.84, Al100 2.00", "H144": "N160 1.03", "H151": "O124 0.97", "Si155": "H158 1.48, H157 1.49, H156 1.50, O128 1.62", "N160": "H144 1.03, Si159 1.72, Si161 1.72"}, "bader_charges_e": {"O124": -1.48, "O128": -1.7, "H144": 0.48, "H151": 0.62, "Si155": 2.95, "N160": -2.07}, "gap_eV": {"r²SCAN+rVV10": 5.24, "HSE06-D3(BJ)": 5.95}, "dipole_e_Å": 0.34}, {"state": "the surface after the step", "is": "a minimum", "lengths_Å": {"Si155–O128": 1.62, "H151–O124": 0.97, "O128–H151": 2.29}, "stiff_vibrations_per_cm": [2125, 2178, 2233, 3680], "bonded_neighbours_Å": {"O124": "H151 0.97, Al110 1.81, Al103 1.90", "O128": "Si155 1.62, Al109 1.84, Al100 2.00", "H151": "O124 0.97", "Si155": "H158 1.48, H157 1.49, H156 1.50, O128 1.62"}, "bader_charges_e": {"O124": -1.49, "O128": -1.7, "H151": 0.61, "Si155": 2.96}, "gap_eV": {"r²SCAN+rVV10": 5.14, "HSE06-D3(BJ)": 5.83}, "band_edges_from_the_vacuum_eV": {"r²SCAN+rVV10": {"highest_filled": -5.8, "lowest_empty": -0.66}, "HSE06-D3(BJ)": {"highest_filled": -6.55, "lowest_empty": -0.72}}, "dipole_e_Å": 0.66}, {"state": "the leaving gas", "is": "a molecule of Si₂NH₇", "lengths_Å": {"H144–N160": 1.01}, "stiff_vibrations_per_cm": [3560], "bonded_neighbours_Å": {"H144": "N160 1.01", "N160": "H144 1.01, Si161 1.72, Si159 1.72"}, "bader_charges_e": {"H144": 0.39, "N160": -1.99}, "homo_lumo_gap_eV": {"r²SCAN+rVV10": 5.85, "HSE06-D3(BJ)": 6.37}}]}, "structures": {"about": "Positions in Å of the reacting groups and the atoms that hold them, with the vacuum along +z. The slab is periodic in its plane, so two bonded atoms may be printed a cell apart. The minima and saddles are r²SCAN+rVV10's.", "the path's start": "Al100 1.79 5.19 11.39; Al103 5.39 8.30 11.39; Al109 3.58 3.13 11.72; Al110 2.67 7.80 11.72; O124 4.22 7.32 12.56; O128 3.19 4.66 12.64; H144 4.39 7.55 13.47; H151 3.94 5.28 12.62; Si155 3.25 4.54 15.42; H156 1.86 4.96 15.07; H157 3.57 3.18 14.94; H158 4.25 5.52 14.94; Si159 4.71 4.11 17.99; N160 3.26 4.53 17.16; Si161 1.82 4.94 18.04; H162 4.51 2.93 18.88; H163 5.72 3.76 16.96; H164 5.23 5.22 18.82; H165 0.72 3.99 17.76; H166 2.15 4.90 19.49; H167 1.35 6.31 17.69", "saddle 1": "Al100 1.76 5.20 11.36; Al103 5.40 8.29 11.39; Al109 3.59 3.09 11.71; Al110 2.68 7.80 11.72; O124 4.21 7.32 12.58; O128 3.25 4.64 12.74; H144 4.36 7.60 13.49; H151 4.03 5.23 12.60; Si155 3.23 4.61 14.79; H156 1.87 5.25 14.57; H157 2.79 3.21 15.07; H158 4.70 4.43 14.56; Si159 4.96 5.84 17.07; N160 3.46 5.63 16.23; Si161 2.08 6.54 16.74; H162 4.89 5.37 18.48; H163 6.03 5.07 16.38; H164 5.36 7.27 17.10; H165 0.91 5.69 17.05; H166 2.45 7.29 17.97; H167 1.67 7.52 15.70", "saddle 2": "Al100 1.73 5.20 11.36; Al103 5.43 8.28 11.34; Al109 3.60 3.17 11.72; Al110 2.63 7.80 11.69; O124 4.14 7.09 12.59; O128 3.29 4.77 12.76; H144 4.27 7.28 13.53; H151 3.90 5.89 12.59; Si155 3.27 4.66 14.51; H156 1.82 5.36 14.57; H157 2.63 3.43 15.09; H158 4.68 4.04 14.58; Si159 5.43 6.35 16.05; N160 3.83 6.09 15.43; Si161 2.55 7.03 16.15; H162 5.54 6.05 17.51; H163 6.44 5.52 15.35; H164 5.82 7.78 15.85; H165 1.61 6.22 16.96; H166 3.21 8.00 17.06; H167 1.78 7.83 15.15", "saddle 3": "Al100 1.76 5.17 11.41; Al103 5.43 8.33 11.35; Al109 3.57 3.14 11.74; Al110 2.66 7.78 11.69; O124 4.22 7.24 12.62; O128 3.16 4.61 12.76; H144 4.09 7.03 13.79; H151 4.50 6.32 12.39; Si155 3.30 4.77 14.42; H156 1.88 5.49 14.60; H157 2.76 3.68 15.31; H158 4.75 4.23 14.56; Si159 5.52 6.62 15.78; N160 3.94 6.47 14.99; Si161 2.66 7.28 15.91; H162 5.40 6.21 17.20; H163 6.56 5.79 15.14; H164 5.95 8.04 15.72; H165 2.05 6.36 16.90; H166 3.34 8.37 16.66; H167 1.63 7.91 15.05", "the path's end": "Al100 1.77 5.18 11.40; Al103 5.40 8.31 11.40; Al109 3.58 3.11 11.72; Al110 2.70 7.79 11.72; O124 4.24 7.35 12.60; O128 3.17 4.60 12.70; H144 4.94 7.80 14.25; H151 4.49 6.41 12.58; Si155 3.27 4.64 14.32; H156 2.04 5.25 14.91; H157 3.38 3.27 14.91; H158 4.42 5.43 14.82; Si159 6.89 7.86 15.56; N160 5.26 8.18 15.15; Si161 3.98 8.44 16.28; H162 6.99 7.98 17.05; H163 7.34 6.48 15.21; H164 7.88 8.82 15.00; H165 3.67 7.25 17.12; H166 4.34 9.55 17.21; H167 2.75 8.80 15.53"}, "run_times": ["search for the step's paths with the learned potential PET-MAD and D3(BJ) (167 atoms): 4,062 s on 16 vCPUs (Intel Xeon).", "first guesses at the step's saddles with the learned potential PET-MAD and D3(BJ) (167 atoms): 510 s on 16 vCPUs (AMD EPYC).", "searches for saddles and their ends with a learned potential, and not DFT, 3 runs (167 atoms): 34 to 284 s each on one shared H100.", "turning groups about their bonds, with no energies: 2 s on 4 vCPUs (AMD EPYC).", "relaxations with a learned potential, and not DFT, 2 runs (157 to 167 atoms): 30 to 32 s each on one shared H100.", "checks of the proposed structures with the learned potential PET-MAD and D3(BJ), 2 runs (167 atoms): 52 to 1,818 s each on 8 vCPUs (Intel Xeon).", "r²SCAN+rVV10 relaxation in our DFT code, with the learned potential PET-MAD choosing the steps, 10 runs (154 to 167 atoms): 34 to 122 s each on 16 vCPUs (AMD EPYC, Intel Xeon).", "r²SCAN+rVV10 single point in our DFT code, with a search for lower electronic states, 17 runs (154 to 167 atoms): 48 to 175 s each on 16 vCPUs (AMD EPYC, Intel Xeon).", "r²SCAN+rVV10 relaxation of a molecule in our DFT code, with the learned potential PET-MAD choosing the steps, 3 runs (10 to 13 atoms): 25 to 31 s each on 8 vCPUs (AMD EPYC).", "r²SCAN+rVV10 single point of a molecule in our DFT code, with a search for lower electronic states, 3 runs (10 to 13 atoms): 26 to 41 s each on 8 vCPUs (AMD EPYC).", "r²SCAN+rVV10 search for saddles and their ends in our DFT code, with the learned potential PET-MAD choosing the steps (167 atoms): 1,776 s on 16 vCPUs (AMD EPYC).", "search for the lowest product with the learned potential PET-MAD and D3(BJ) (167 atoms): 510 s on 16 vCPUs (AMD EPYC).", "rev-vdW-DF2 single point in our DFT code, with a search for lower electronic states, 2 runs (154 to 157 atoms): 30 to 56 s each on 16 vCPUs (AMD EPYC).", "RPBE single point in our DFT code, with a search for lower electronic states, 2 runs (154 to 157 atoms): 27 to 41 s each on 16 vCPUs (AMD EPYC).", "HSE06-D3(BJ) single point in our DFT code, with a search for lower electronic states (157 atoms): 16 s on one H200.", "ωB97M-V single point in our DFT code, with a search for lower electronic states, 2 runs (154 to 157 atoms): 21 to 30 s each on one H200.", "rev-vdW-DF2 single point of a molecule in our DFT code, with a search for lower electronic states, 2 runs (10 to 13 atoms): 24 to 27 s each on 8 vCPUs (AMD EPYC).", "RPBE single point of a molecule in our DFT code, with a search for lower electronic states, 2 runs (10 to 13 atoms): 13 to 15 s each on 8 vCPUs (AMD EPYC).", "HSE06-D3(BJ) single point of a molecule in our DFT code, with a search for lower electronic states, 2 runs (10 to 13 atoms): 31 to 32 s each on 8 vCPUs (AMD EPYC).", "ωB97M-V single point of a molecule in our DFT code, with a search for lower electronic states, 2 runs (10 to 13 atoms): 82 to 98 s each on 8 vCPUs (AMD EPYC).", "HSE06-D3(BJ) single point in our DFT code, with a search for lower electronic states (154 atoms): 18 s on one H100.", "rev-vdW-DF2 single points on 6 structures in our DFT code, with a search for lower electronic states (167 atoms): 368 s on 16 vCPUs (AMD EPYC).", "RPBE single points on 6 structures in our DFT code, with a search for lower electronic states (167 atoms): 219 s on 16 vCPUs (AMD EPYC).", "HSE06-D3(BJ) single points on 6 structures in our DFT code, with a search for lower electronic states (167 atoms): 72 s on one H200.", "ωB97M-V single points on 6 structures in our DFT code, with a search for lower electronic states (167 atoms): 155 s on one H200.", "r²SCAN+rVV10 force constants by finite differences in our DFT code, 7 runs (154 to 167 atoms): 337 to 2,203 s each on 16 vCPUs (AMD EPYC, Intel Xeon).", "r²SCAN+rVV10 force constants by finite differences in our DFT code, 2 runs (10 to 13 atoms): 106 to 303 s each on 8 vCPUs (AMD EPYC)."]}